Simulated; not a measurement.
{"property": "capture of carriers at a defect's level", "host": "Hf₀.₅Zr₀.₅O₂ in hafnia's polar orthorhombic form, with Hf and Zr in alternate (001) planes", "formula": "HfZrO4", "space_group": "Pc", "defect": "Sr on a site of Hf next to Ta on a site of Hf", "symbol": "Sr_Hf–Ta_Hf", "level": "(+2/+1)", "series": ["Capture at the levels of Sr_Hf–Ta_Hf in Hf₀.₅Zr₀.₅O₂ in hafnia's polar orthorhombic form, with Hf and Zr in alternate (001) planes", "Capture at the (+2/+1) level of Sr_Hf in Hf₀.₅Zr₀.₅O₂ in hafnia's polar orthorhombic form, with Hf and Zr in alternate (001) planes, alone and with a neighbouring defect", "Capture at the (+2/+1) level of Ta_Hf in Hf₀.₅Zr₀.₅O₂ in hafnia's polar orthorhombic form, with Hf and Zr in alternate (001) planes, alone and with a neighbouring defect"], "method": "Every value is calculated by DFT, and not measured, in our plane-wave PAW DFT code. Each is under its method's name: the screened hybrid HSE06; DD-r²SCAN, which is r²SCAN with a share of 1/ε∞ = 0.205 of unscreened exact exchange; the middle-range hybrid HISS; or plain r²SCAN, whose gap is too narrow. The cell has 144 sites, on r²SCAN's lattice, with one mean-value k-point and smooth cutoffs centred on 510 eV (HSE06 and HISS) and 540 eV (DD-r²SCAN and r²SCAN). Each charge's start came from a search of many sites, shapes and spins in r²SCAN and HSE06, on an earlier build. HSE06 relaxed those starts. To find two states that a downhill path joins, one charge's structure is then given the other charge and relaxed. Each method relaxed both states at those spins, and followed each along the line through the minima, with closed shells kept unpolarised. Lower electronic states were searched for at both minima's structures, and not at the other points. The points take a looser SCF tolerance than the default, which moved a test's energy by under 0.2 meV. Where the carrier leaves its orbital on the defect, the difference of the two curves is extended as a straight line. Levels have Kumagai and Oba's correction (Phys. Rev. B 89, 195205), and count from that method's own band edges. The ions beyond the cell are added, as a second vibration that a point charge displaces, to the relaxation energies, Huang–Rhys factors, light, barriers and cross-sections. Cross-sections follow Alkauskas, Yan and Van de Walle (Phys. Rev. B 90, 075202), on each method's anharmonic curves. All take HSE06's electron–phonon coupling with the bands within 26 meV of the edge, uncorrected for the cell's charge, and a point charge's Sommerfeld factor at HSE06's harmonic mean mass. That analysis is by our own code. There is no spin–orbit coupling, dispersion term, vibrational entropy or narrowing of the gap by vibrations.", "lab_check": {"result": "This kind missed most of the marks that were set before it was compared with measurements. Only its levels passed. The figures are HSE06's, mostly for Si, Ge and GaN, and no gate oxide or silicon nitride was checked.", "levels": "Passed in HSE06 and DD-r²SCAN, and missed in the other two. 55 of 57 were found, and missed by 0.13 eV on average (10% of the gap), and by up to 0.67. DD-r²SCAN's missed by 0.13, HISS's by 0.18 and r²SCAN's by 0.28. Differences within a host missed by 0.14 eV, which is 90% of their mean size, though those over 0.2 eV had the right sign in 93% of pairs. The only three in oxides (Ga₂O₃ and ZnO) were all about 0.4 eV too shallow (34 to 71% of their depth). HSE06's gaps of GaN and AlN are 8% too narrow, and the other hybrids' 5 to 16% too wide. Oxides' gaps may be further off.", "relaxation_energies": "Missed. 20 were too large by 0.17 eV on average (53% of the measured mean), as an offset and not a factor, and the other hybrids' were larger still. In GaN about 0.07 eV of that comes from how the measured ones are defined. Changes within a host were good to 28%, and those over 0.1 eV had the right sign in 96% of pairs. Ten phonon energies were 37% too low, largely as they leave out the ions beyond the cell.", "light": "Missed. All 16 energies were too low, by 0.45 eV on average (17%; DD-r²SCAN's missed by 12% and HISS's by 11%) and by up to 1.3 in ZnO, though changes over 0.2 eV within a host all had the right sign. Ten widths in GaN were within 11% on average, but their order was unreliable.", "cross_sections": "Missed badly. 30 of 44 got a value. The 16 that release under three times their relaxation energy were off by a median factor of 10, and by up to 10⁵. The other 14 were off by a median factor of about 6,000, and by up to 10¹⁰ or more, nearly all too low, as were all 7 at attractive centres.", "barriers": "Missed. The cross-sections' own had a value for only 11, which missed by 0.02 eV on average, or as much as their size. Of the 16 classical barriers on the curves, 8 were under 0.1 eV, and the rest were 0.12 to 2.3 eV. So a high barrier or a small cross-section here doesn't show that the real capture is slow."}, "known_error": "A random sample, of 69 levels of 25 defects, was repeated in HSE06 in a cell about twice as large, at one k-point. In gaps over 2 eV the levels moved by 0.3% of the gap on average, the relaxation energies by 1.5% of their mean and the barriers by 5% of theirs. In narrower gaps those were 1.3%, 7% and 27%, the last mostly in a few cases. Cross-sections typically moved under twofold, but at worst by over 10⁵ (in Ge). By the later, fuller set of those repeats, about one in nine distances between the minima, and one in seven Huang–Rhys factors, moved by 10% or more. Searching 26 crossings in all coordinates changed their barriers by about 20% of their mean, and lowered 5 by over 0.1 eV. In a small cell, VASP's HSE06 repeated 172 sums of the two relaxation energies to 0.3% of their mean in the wider gaps, and to 0.5% in the narrower. In one more it ended in another electronic state, and was 55% higher. A barrier that rests on an extended curve is rough. Searching 61 defects again, with three times the random moves, found a lower state at 7 of their 183 stable charges (4%).", "definitions": "Q is the mass-weighted distance along the straight line from the higher charge's minimum (x = 0) to the lower's (x = 1). A charge's relaxation energy is its energy at the other's structure above its own minimum. Its phonon energy is from the cell's curvature along Q about that minimum, and its Huang–Rhys factor counts the phonons in its relaxation. A barrier on the curves is the least classical energy at which the two states meet, with the carrier at its band's edge. Tunnelling or a crossing off the line can make a real activation energy far lower, and a repulsive centre's field adds to it. Marcus's is (released − λ)²/4λ, for the mean relaxation energy λ, where the two are within twofold. A capture is inverted if it releases more than the final charge's relaxation energy. Light's energies are vertical ones, between the level and that band's edge. They're given where they lie in the gap and both charges keep the carrier on the defect, and don't show that it glows. A width is at half height, for a Gaussian. It takes one vibration along the line for all those in the cell, and so is narrower than they would give wherever soft and stiff ones both take part. A cross-section is for direct capture by many phonons alone, into one final structure, and is the coefficient over √(3kT/m), with the density-of-states mass. It leaves out capture through excited or hydrogen-like states, other vibrations, Auger capture and light, so a real one can be far larger. The carrier is taken to be in its band, though many oxides trap holes by themselves. A host's atom between the sites, with an empty site beside it, has sometimes just swung aside by about 1 Å, with its bonds whole. A small v is a vacancy.", "notes_with_values_in_HSE06_unless_they_name_another_method": ["In this host HSE06 traps a hole with no defect, about 0.35 eV from its band's edge. So a defect binds one only by as much as its level is deeper than that.", "Some of these results are doubtful; see the notes after them."], "band_gap_eV": {"HSE06": 5.62, "DD-r²SCAN": 6.33, "HISS": 6.49, "r²SCAN": 4.47}, "level_above_valence_band_eV": {"HSE06": 0.57, "DD-r²SCAN": 0.92, "HISS": 0.98, "r²SCAN": -0.07}, "distance_between_the_minima_u½Å": {"HSE06": 3.1, "DD-r²SCAN": 3.11, "HISS": 3.13, "r²SCAN": 2.88}, "longest_move_of_an_atom_Å": {"HSE06": 0.36, "DD-r²SCAN": 0.37, "HISS": 0.38, "r²SCAN": 0.33}, "part_of_each_relaxation_energy_from_ions_beyond_the_cell_eV": 0.29, "states": [{"charge": 2, "net_spin_μB": 1, "structure_in_HSE06": "One Sr lies on a 7-fold site of Hf, with 8 O at 2.32 to 2.76 Å. One Ta lies on a 7-fold site of Hf, with 7 O at 1.86 to 2.25 Å. Those two atoms are 3.77 Å apart. Of the host's other atoms, these have drawn together: O–O from 2.54 to 1.45 Å, O–Hf from 3.44 to 2.82 Å and Hf–O from 3.28 to 2.29 Å.", "relaxation_is_a_rough_one_from_an_extended_curve_in": "HSE06, DD-r²SCAN and r²SCAN", "relaxation_energy_eV": {"HSE06": 1.19, "DD-r²SCAN": 1.25, "HISS": 1.34, "r²SCAN": 0.86}, "phonon_energy_meV": {"HSE06": 32, "DD-r²SCAN": 32, "HISS": 34, "r²SCAN": 27}, "Huang_Rhys_factor": {"HSE06": 32.0, "DD-r²SCAN": 33.0, "HISS": 34.0, "r²SCAN": 24.0}}, {"charge": 1, "net_spin_μB": 0, "structure_in_HSE06": "One Sr lies on a 7-fold site of Hf, with 8 O at 2.33 to 2.87 Å. One Ta lies on a 7-fold site of Hf, with 7 O at 1.85 to 2.26 Å. Those two atoms are 3.77 Å apart. Of the host's other atoms, these have drawn together: O–O from 2.54 to 1.45 Å and Hf–O from 3.28 to 2.32 Å.", "relaxation_energy_eV": {"HSE06": 1.66, "DD-r²SCAN": 1.7, "HISS": 1.84, "r²SCAN": 1.38}, "phonon_energy_meV": {"HSE06": 33, "DD-r²SCAN": 34, "HISS": 35, "r²SCAN": 32}, "Huang_Rhys_factor": {"HSE06": 45.0, "DD-r²SCAN": 46.0, "HISS": 48.0, "r²SCAN": 37.0}}], "electron_capture": {"reaction": "Sr_Hf–Ta_Hf(+2) + e⁻ → Sr_Hf–Ta_Hf(+1)", "centre": "attractive", "energy_released_eV": {"HSE06": 5.04, "DD-r²SCAN": 5.41, "HISS": 5.51, "r²SCAN": 4.53}, "barrier_rests_on_an_extended_curve_in": "r²SCAN", "Marcus's_barrier_eV": {"HSE06": 2.3, "DD-r²SCAN": "over 2.5", "HISS": 2.43, "r²SCAN": "over 2.5"}, "emitted_light_eV": {"HSE06": 3.38, "DD-r²SCAN": 3.71, "HISS": 3.67, "r²SCAN": 3.16}, "its_width_at_0_K_eV": {"HSE06": 0.67, "DD-r²SCAN": 0.67, "HISS": 0.7, "r²SCAN": 0.62}, "doubts_on_the_cross_section": "In HSE06 the capture releases over three times its relaxation energy, where one vibration gives far too little, and other routes usually take over. An attractive centre often captures much faster through its hydrogen-like states.", "direct_multiphonon_cross_section_at_300_K_cm²": {"HSE06": "under 1e-24", "DD-r²SCAN": "under 1e-24", "HISS": "under 1e-24", "r²SCAN": "under 1e-24"}, "in_HSE06": {"coupling_eV_per_u½Å": 0.013, "coupling_taken_at": "Sr_Hf–Ta_Hf(+2)", "Sommerfeld_factor_at_300_K": 18.0}}, "hole_capture": {"reaction": "Sr_Hf–Ta_Hf(+1) + h⁺ → Sr_Hf–Ta_Hf(+2)", "centre": "repulsive", "energy_released_eV": {"HSE06": 0.57, "DD-r²SCAN": 0.92, "HISS": 0.98, "r²SCAN": -0.07}, "barrier_rests_on_an_extended_curve_in": "DD-r²SCAN and r²SCAN", "barrier_on_the_curves_eV": {"DD-r²SCAN": 0.03, "HISS": 0.04}, "Marcus's_barrier_eV": {"HSE06": 0.13, "DD-r²SCAN": 0.05, "HISS": 0.06, "r²SCAN": 0.31}, "absorbed_light_that_frees_the_carrier_eV": {"HSE06": 2.24, "DD-r²SCAN": 2.62, "HISS": 2.82, "r²SCAN": 1.31}, "direct_multiphonon_cross_section_at_300_K_cm²": {"HSE06": 2e-17, "DD-r²SCAN": 2.9e-16, "HISS": 2.4e-16, "r²SCAN": 1.1e-20}, "its_range_among_the_hybrids_in_decades": 1.2, "in_HSE06": {"coupling_eV_per_u½Å": 0.04, "coupling_taken_at": "Sr_Hf–Ta_Hf(+2)", "Sommerfeld_factor_at_300_K": 0.016, "coefficient_at_300_K_cm³_per_s": 1.5e-10, "cross_section_cm²": {"150 K": 1.8e-18, "450 K": 6.9e-17}, "its_activation_energy_near_300_K_eV": 0.09}}, "agreement_between_methods": {"the_level_lies": {"in the gap's lower half": "HSE06, DD-r²SCAN and HISS", "outside the gap": "r²SCAN"}, "the_lower_barrier_on_the_curves_is": {"the hole's": "HSE06, DD-r²SCAN, HISS and r²SCAN"}, "the_electron's_capture_is": {"inverted": "HSE06, DD-r²SCAN, HISS and r²SCAN"}, "the_hole's_capture_is": {"not inverted": "HSE06, DD-r²SCAN, HISS and r²SCAN"}, "range_of_λ_among_the_hybrids_as_percent_of_its_mean": 11}, "atoms_in_HSE06": {"orbital_that_takes_the_carrier": "By Löwdin's projections at x = 0.5 and one k-point, which can make like atoms differ, it has 42% on O14 (mostly p) and 37% on O12 (mostly p), and 8% on the half of the atoms that is furthest from the defect.", "bonds_and_near_distances_that_change_most_Å_from_+2_to_+1": ["O12–O14 2.18 → 2.64", "O12–Hf1 2.824 → 3.206", "O12–Sr1 2.657 → 2.409", "O12–Zr2 2.072 → 1.961", "O13–Sr1 2.760 → 2.869", "O14–Hf2 2.106 → 2.007", "O15–Zr2 2.125 → 2.223"], "columns": "atom | place at x = 0, in Å from the defect's middle | move to x = 1, in Å | moments at x = 0 and 1, in μB | Bader charges likewise", "nearest_atoms": ["Sr1 | -1.42 -1.24 0.03 | 0.01 0.00 -0.03 | 0.02 0.00 | 1.63 1.62", "Ta1 | 1.42 1.24 -0.03 | 0.01 0.00 0.01 | 0.00 0.00 | 3.09 3.09", "O1 | 0.60 -0.24 -0.79 | 0.03 0.01 -0.02 | 0.00 0.00 | -1.29 -1.28", "O3 | 2.38 2.55 -1.25 | 0.00 0.00 0.00 | 0.00 0.00 | -1.35 -1.35", "O4 | 3.14 0.29 -0.66 | 0.02 0.00 0.00 | 0.00 0.00 | -1.35 -1.35", "O5 | 0.02 2.13 1.23 | 0.05 0.06 -0.02 | 0.00 0.00 | -1.38 -1.37", "O6 | 2.61 2.58 1.24 | 0.03 0.01 0.00 | 0.00 0.00 | -1.38 -1.38", "O7 | -0.17 2.21 -1.28 | -0.01 0.00 -0.01 | 0.00 0.00 | -1.37 -1.37", "O8 | -2.76 -2.58 1.36 | -0.01 0.01 -0.01 | 0.00 0.00 | -1.36 -1.36", "O9 | -2.94 -2.56 -1.35 | -0.01 -0.01 -0.01 | 0.00 0.00 | -1.37 -1.37", "O10 | 0.03 -2.82 1.33 | -0.01 -0.03 0.02 | 0.01 0.00 | -1.36 -1.36", "O11 | -0.09 -2.88 -1.32 | 0.01 0.00 -0.01 | 0.00 0.00 | -1.38 -1.38", "O12 | -0.68 -0.49 2.47 | 0.03 0.11 -0.35 | 0.47 0.00 | -1.05 -1.33", "O13 | -3.15 0.07 1.75 | -0.09 0.03 0.04 | 0.02 0.00 | -1.38 -1.38", "Zr1 | 1.12 -1.55 2.54 | -0.10 0.09 0.02 | 0.00 0.00 | 2.73 2.74", "Zr2 | -1.66 1.32 2.67 | 0.05 -0.07 -0.05 | 0.00 0.00 | 2.73 2.72", "O14 | 0.47 -0.43 4.32 | 0.05 -0.06 0.17 | 0.43 0.00 | -1.10 -1.37", "Hf1 | -1.29 -1.48 5.04 | 0.03 0.02 0.04 | 0.00 0.00 | 2.80 2.78", "Hf2 | 1.39 1.30 5.08 | -0.02 -0.08 0.00 | 0.01 0.00 | 2.79 2.78", "O15 | -2.87 2.60 3.86 | 0.00 0.00 0.00 | 0.00 0.00 | -1.38 -1.39"]}, "curves_in_HSE06": {"columns": "x | Q in u½Å | the cell's energy in eV above its own minimum, of Sr_Hf–Ta_Hf(+2) | of Sr_Hf–Ta_Hf(+1). Brackets mark a point that the curve leaves out, as one charge's electrons are changing their state there or before it, and a dash one that wasn't obtained.", "points": ["-1.32 | -4.08 | 2.617 | (7.827)", "-1.00 | -3.10 | 1.422 | 5.912", "-0.68 | -2.11 | 0.623 | 4.122", "-0.36 | -1.12 | 0.165 | 2.640", "0.00 | 0.00 | 0.000 | 1.376", "0.25 | 0.78 | 0.069 | 0.756", "0.50 | 1.55 | 0.256 | 0.329", "0.75 | 2.33 | 0.527 | 0.080", "1.00 | 3.10 | (0.765) | 0.000", "1.33 | 4.12 | (0.893) | 0.133", "1.70 | 5.27 | (1.326) | 0.593", "2.08 | 6.46 | (2.101) | 1.398", "2.48 | 7.70 | (3.271) | 2.603"]}, "host_crystal": {"primitive_cell_Å": ["0.0000 5.0511 0.0000", "-0.0077 0.0000 5.0781", "5.2654 0.0000 -0.0080"], "supercell_matrix": [[-2, 1, -1], [1, -2, -1], [-1, -2, 1]], "nearest_image_Å": 12.5, "means_over_directions_in_r²SCAN": {"optical_permittivity": 4.88, "static_permittivity": 23.6, "mean_longitudinal_optical_phonon_meV": 83}, "masses_of_one_band_and_valley_in_HSE06": {"electron": {"density_of_states": 1.8, "harmonic_mean": 1.8}, "hole": {"density_of_states": 2.5, "harmonic_mean": 1.7}}}, "notes_on_the_results": {"notes_with_values_in_HSE06_unless_they_name_another_method": ["In r²SCAN the level lies outside the gap, so one of the two charges would give up its carrier to a band.", "With no defect, this host traps two holes in HSE06 as an O–O bond, and this level is little deeper than that, if at all. "]}, "run_times": ["HSE06 relaxation and search for lower electronic states in our DFT code, 3 runs (144 atoms): 31 to 38 s each on one H100.", "HSE06 in our DFT code: both charges' relaxations, the points of both curves, and the searches for lower electronic states (144 atoms): 249 s on one H100.", "HSE06 relaxation of the perfect supercell, and band edges in the primitive cell, in our DFT code (144 atoms): 24 s on one H200.", "HSE06 electron–phonon couplings with the band edges in our DFT code (144 atoms): 102 s on one H100.", "DD-r²SCAN in our DFT code: both charges' relaxations, the points of both curves, and the searches for lower electronic states (144 atoms): 281 s on one H100.", "DD-r²SCAN relaxation of the perfect supercell, and band edges in the primitive cell, in our DFT code (144 atoms): 24 s on one H200.", "HISS in our DFT code: both charges' relaxations, the points of both curves, and the searches for lower electronic states (144 atoms): 307 s on one H100.", "HISS relaxation of the perfect supercell, and band edges in the primitive cell, in our DFT code (144 atoms): 34 s on one H200.", "r²SCAN in our DFT code: both charges' relaxations, the points of both curves, and the searches for lower electronic states (144 atoms): 1,441 s on 32 vCPUs (AMD EPYC 9755).", "r²SCAN relaxation of the perfect supercell, and band edges in the primitive cell, in our DFT code (144 atoms): 17 s on 32 vCPUs (AMD EPYC)."]}